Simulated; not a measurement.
{"formula": "Y2Cu3Al9", "space_group": "C2/c", "property": "Bader charges", "method": {"name": "r²SCAN, with Bader's analysis of the density", "program": "our DFT code", "known_error": "In our tests on over 100 crystals, our DFT code's and VASP's mean charges of an element differed by 0.01 e in the median, and by about 0.3 e at most, in perchlorates, where our DFT code's match a calculation with all the electrons."}, "notes": ["Sites are numbered by element in the order of the structure's list, and are given only where an element's atoms differ by 0.05 e or more.", "A Bader charge is not an oxidation state: in a salt it's usually smaller, and in an alloy it also counts how the atoms share the space.", "Our own script averages the atoms' charges, and gives any maximum of the density on a bond between two like atoms of a non-metal or metalloid to those atoms.", "Electrons between the atoms, as in an electride, count as an atom's unless the density has a maximum there."], "structure": {"cell": {"a": 13.032, "b": 7.475, "c": 10.602, "beta": 115.2}, "sites": [["Y", "8f", 0.169, 0.0835, 0.2497], ["Cu", "4c", 0.25, 0.25, 0], ["Cu", "8f", 0.0857, 0.2433, 0.5016], ["Al", "4e", 0, 0.3721, 0.25], ["Al", "8f", 0.0609, 0.0828, 0.9315], ["Al", "8f", 0.0999, 0.4157, 0.0505], ["Al", "8f", 0.1024, 0.3144, 0.748], ["Al", "8f", 0.2263, 0.4171, 0.4331]], "relaxed_in": "r²SCAN", "starting_structure": "a calculated one from the Alexandria database"}, "values": {"mean_charges_e": {"Y": 1.38, "Cu": -1.81, "Al": 0.3}, "charges_of_unlike_sites_e": {"Al1": 0.13, "Al2": 0.36, "Al3": 0.44, "Al4": 0.11, "Al5": 0.36}, "mean_basin_volumes_Å3": {"Y": 16.3, "Cu": 21.1, "Al": 15.3}}, "ground_state": {"method": "r²SCAN", "program": "our DFT code", "energy_above_hull_meV_per_atom": 90, "magnetic_order": "none"}, "run_times": {"this_property": ["Our DFT code, r²SCAN single point with Bader charges (28 atoms, 200 k-points): 50 s on 16 vCPUs (Intel Xeon)."]}}